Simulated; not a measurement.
{"formula": "GeSb3Se6", "space_group": "R3", "property": "orbital make-up of the electronic states", "method": {"name": "r²SCAN+rVV10, with Löwdin's projections of the states", "program": "our DFT code", "known_error": "In our tests on 61 crystals, our DFT code and VASP agreed within 0.05 eV on a centre and 1 point on a share nine times in ten, but another choice of orbitals often changes a share by 10 to 60% of itself, and typically moves a centre by 0.1 eV, or by 0.3 for an early metal's d and 0.7 for a metal's p."}, "notes": ["Our DFT code projects the states on free atoms' orbitals, made orthogonal by Löwdin's method, and our own script averages over energy, so counts and shares are approximate.", "A shell's centre is the mean energy of the middle 80% of its filled states, over all its element's atoms, and its marks are the means around their 10% and 90% points. Its count includes its share of the bonds, so a formally empty shell has one too.", "Energies are from the Fermi level, and states are counted down to −17 eV. A shell may have gaps between its marks, so its centre is a mean and needn't be a level. Weight in a distant band can pull a mark far out, and the centre too.", "Densities of states are of both spins, and are converged to about 5%, except beside narrow peaks and in dips. Those at the Fermi level are averaged over about 0.1 eV, so beside a steep edge they take in its tail.", "The rest of the states lies in shells that aren't named, such as most elements' outer s, or in no orbital, as between the atoms.", "These states are calculated without spin–orbit coupling, which would split Sb 5p and Se 4p."], "values": {"filled_shells": {"Ge 4s": {"electrons_per_atom": 1.7, "centre_eV": -7.44, "lower_mark_eV": -12.9, "upper_mark_eV": -0.9}, "Ge 4p": {"electrons_per_atom": 2.1, "centre_eV": null, "lower_mark_eV": null, "upper_mark_eV": -1.2}, "Sb 5s": {"electrons_per_atom": 1.8, "centre_eV": -8.76, "lower_mark_eV": -13.8, "upper_mark_eV": -2.0}, "Sb 5p": {"electrons_per_atom": 2.5, "centre_eV": null, "lower_mark_eV": null, "upper_mark_eV": -1.5}, "Se 4p": {"electrons_per_atom": 4.4, "centre_eV": -2.56, "lower_mark_eV": -6.0, "upper_mark_eV": -0.7}}, "states_at_the_fermi_level_per_eV_per_atom": 0.3, "mean_states_per_eV_per_atom_in_ranges_from_the_fermi_level": {"−1.5 to 0 eV": 0.73, "−0.3 to 0 eV": 0.31, "0 to 0.3 eV": 0.21, "0 to 1.5 eV": 0.073}, "shares_at_the_fermi_level_percent": {"Se 4p": 63, "Ge 4s": 15, "Ge 4p": 9, "Sb 5s": 6, "Sb 5p": 5, "the rest": 3}, "states_at_the_fermi_level_per_eV_per_atom_of_its_element": {"Ge 4s": 0.44, "Ge 4p": 0.27, "Sb 5s": 0.059, "Sb 5p": 0.055, "Se 4p": 0.32}}, "structure": {"cell": {"a": 6.81, "c": 22.416}, "sites": [["Ge", "3a", 0, 0, 0], ["Sb", "3a", 0, 0, 0.177], ["Sb", "3a", 0, 0, 0.5073], ["Sb", "3a", 0, 0, 0.6772], ["Se", "9b", -0.0024, 0.3573, 0.2812], ["Se", "9b", 0.0063, 0.6412, 0.7782]], "relaxed_in": "r²SCAN+rVV10", "starting_structure": "a calculated one from the Alexandria database"}, "ground_state": {"method": "r²SCAN+rVV10", "program": "our DFT code", "energy_above_hull_meV_per_atom": 117, "magnetic_order": "none"}, "notes_on_the_results": {"notes": ["Part of Ge 4p lies far down, among the s bands, which pull its lower mark down to −13.1 eV, and can pull its centre too, which comes out at −4.32 eV, so neither is given as a value.", "Part of Sb 5p lies far down, among the s bands, which pull its lower mark down to −11.3 eV, and can pull its centre too, which comes out at −4.15 eV, so neither is given as a value.", "Within 1.5 eV of the Fermi level the density of states, per eV and atom and averaged over about 0.1 eV, is highest (1.42) at −0.95 eV. It stays above half of that from −1.48 to −0.78 eV. Unaveraged, it is under 0.002, as in a gap or a very light band, from about +1.07 to +1.42 eV."]}, "run_times": {"this_property": ["Our DFT code, r²SCAN+rVV10 single point with density of states (10 atoms, 6×6×6 k-mesh, 12×12×12 k-mesh for the density of states): 91 s on 16 vCPUs (AMD EPYC)."]}}